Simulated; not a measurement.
{"formula": "PdAu2Al2", "space_group": "Cmc2_1", "property": "electric field gradients and quadrupole couplings", "method": {"name": "r²SCAN", "program": "our DFT code", "known_error": "These runs use's own PAW data, which differ from the ground state's."}, "notes": ["The gradients are for atoms at rest. Vzz is the tensor's principal value of largest size. A coupling is the size of eQVzz/h, for the isotope's tabulated quadrupole moment Q (Stone, IAEA, INDC(NDS)-0833, 2021). A site's number counts its element's sites in the structure's order.", "Spin–orbit coupling is left out, which can move the gradients at and beside Au. In our tests it moved some heavy elements' by next to nothing, and Bi's in Bi₂Se₃ by over half."], "caution": "Some of these results are doubtful; see the notes after them.", "values": {"sites": {"Pd": {"Vzz_1e21_V_per_m2": -1.21, "asymmetry": 0.59, "isotope": "105Pd", "quadrupole_coupling_size_MHz": 19.4, "highest_NQR_line_MHz": 5.48}, "Au1": {"Vzz_1e21_V_per_m2": 11.3, "asymmetry": 0.0, "Vzz_axis": "towards a neighbouring Al", "isotope": "197Au", "quadrupole_coupling_size_MHz": 149, "highest_NQR_line_MHz": 74.6}, "Au2": {"Vzz_1e21_V_per_m2": 4.97, "asymmetry": 0.18, "Vzz_axis": "towards a neighbouring Al", "isotope": "197Au", "quadrupole_coupling_size_MHz": 65.8, "highest_NQR_line_MHz": 33.1}, "Al1": {"Vzz_1e21_V_per_m2": 1.69, "asymmetry": 0.22, "isotope": "27Al", "quadrupole_coupling_size_MHz": 6.0, "highest_NQR_line_MHz": 1.78}, "Al2": {"Vzz_1e21_V_per_m2": 2.46, "asymmetry": 0.1, "isotope": "27Al", "quadrupole_coupling_size_MHz": 8.74, "highest_NQR_line_MHz": 2.62}}}, "structure": {"cell": {"a": 4.265, "b": 13.985, "c": 5.374}, "sites": [["Pd", "4a", 0, 0.1325, 0], ["Au", "4a", 0, 0.3279, 0.1648], ["Au", "4a", 0, 0.4641, 0.7464], ["Al", "4a", 0, 0.0579, 0.5352], ["Al", "4a", 0, 0.2798, 0.6766]], "relaxed_in": "r²SCAN", "starting_structure": "a calculated one from the Alexandria database"}, "ground_state": {"method": "r²SCAN", "program": "our DFT code", "energy_above_hull_meV_per_atom": 51, "magnetic_order": "none"}, "notes_on_the_results": {"notes": ["At Au2, a coarser mesh of k-points changes the gradient by 6%.", "By Löwdin's projections in our DFT code, Au1's d orbitals hold 9.61 electrons, and dxy + dx²−y² − (dxz + dyz)/2 − dz² is −0.02, with z along the axis of Vzz; Au2's d orbitals hold 9.62 electrons, and dxy + dx²−y² − (dxz + dyz)/2 − dz² is −0.01, with z along the axis of Vzz. These counts move charge from anions to cations, so they compare only between sites with like neighbours, and to about 0.03 electron. A positive imbalance makes Vzz more positive, but uneven p orbitals, which aren't counted, often outweigh it.", "The gradient at Pd is what is left of large parts that cancel. In our repeats of gradients over 0.3 × 10²¹ V/m² that passed our other checks, our DFT code's and VASP's sizes differed by over a quarter at 3 of 36 sites of Pd.", "The gradient at Au1 and Au2 is less sure than the known error says. Those of linear gold(I) were 11 to 38% too small, and those of square-planar gold(III) up to 1.9 mm/s off, most of all where the measured one is near zero.", "At Pd, Al1 and Al2, a coarser mesh of k-points may change the gradient by up to a quarter, or by 0.04 × 10²¹ V/m² where it is small."]}, "run_times": {"this_property": ["Our DFT code, r²SCAN single point with electric field gradients (10 atoms, 2,700 k-points): 3.2 min on 4 vCPUs (Intel Xeon).", "Our DFT code, r²SCAN single point with electric field gradients on a coarser k-mesh as a check (10 atoms, 1,200 k-points): 57 s on 4 vCPUs (Intel Xeon).", "Our DFT code, r²SCAN single point (10 atoms, 576 k-points): 36 s on 4 vCPUs (AMD EPYC).", "Together these used 19 vCPU-minutes."]}}